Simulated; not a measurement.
{"formula": "V6Si5", "space_group": "Ibam", "property": "a calculation that gave no result", "of": {"calculation": "a search for hops in a learned potential", "settings": {"ion": "V", "by": "interstitial"}}, "method": {"name": "a search for hops in a learned potential, for the crystal as relaxed in r²SCAN", "program": "UPET 0.3.1, and the DFT code"}, "notes": ["The remaining notes are on the crystal's structure and ground state.", "r²SCAN can give a metal moments that are too large, or that the real one lacks, and can choose the wrong order."], "structure": {"cell": {"a": 7.46, "b": 15.864, "c": 4.806}, "sites": [["V", "8g", 0, 0.3107, 0.25], ["V", "8j", 0.116, 0.1429, 0], ["V", "8j", 0.2466, 0.4349, 0], ["Si", "4a", 0, 0, 0.25], ["Si", "8j", 0.0898, 0.5635, 0], ["Si", "8j", 0.2013, 0.7862, 0]], "relaxed_in": "r²SCAN", "starting_structure": "a measured one from the Crystallography Open Database"}, "ground_state": {"method": "r²SCAN", "program": "dft", "energy_above_hull_meV_per_atom": 6, "magnetic_order": "ferrimagnetic"}, "notes_on_the_results": {"notes": ["No barrier is given for interstitial V, since the search in the learned potential failed to reach the saddle of a hop that may decide the barrier. So DFT had no sound path to calculate. The search ran in the learned potential PET-OMat, in a supercell of 88 atoms that repeats every 8.9 Å, with the crystal's lattice held. The interstitial and its saddles were then relaxed again in a cell of 264 atoms (14.9 Å), whose energies are given. The interstitial can rest in several forms. Form A is a pair of V atoms 1.92 Å apart that share one V2 site. Form B, which is 0.11 eV higher, is a pair of V atoms 1.91 Å apart that share one V2 site. Form C, which is 0.48 eV higher, is at (0.39, 0.00, 0.25), with 4 Si at 2.15 to 2.38 Å and 2 V at 2.24 Å. Energies are counted from the interstitial's lowest form. The interstitial's lowest hops are one from form B to form B, in which 3 atoms move together, by 1.24, 0.95 and 0.95 Å, with its saddle at 0.39 eV (0.63 in the smaller cell); one from form A to form B, in which the interstitial only turns in place, 2 atoms moving by 1.25 and 1.20 Å, at 0.44 eV; one from form B to form B, in which 3 atoms move together, by 2.29, 0.97 and 0.95 Å, at 0.66 eV; one from form B to form B, in which 4 atoms move, but not in step, by 2.91, 2.91, 0.97 and 0.97 Å, at 0.81 eV in the smaller cell; one from form A to form B, in which 3 atoms move together, by 2.46, 0.97 and 0.88 Å, at 0.81 eV in the smaller cell. A saddle that is given only for the smaller cell couldn't be followed into the larger. Of 80 candidate hops, 29 were followed to a saddle, and 14 of those proved to be several hops in a row. As the potential relaxes them, without DFT, the hops that it followed to a saddle cross the crystal along c at 0.44 eV, which fails a check and may be far off. That figure doesn't count as a value. Halfway along, and roughly relaxed by the potential in the smaller cell, 2 hops whose saddles weren't reached lie at 0.15 eV (though its saddle is probably over 0.25) and 0.33 eV. The search broke down there, so that is no result. Their bands had their highest images at 19.24 eV and 44.29 eV when given up, which is no result either. Every barrier, place, length and energy here, but the perfect crystal's, comes from structures that the learned potential relaxed and DFT didn't. Fixed settings of the search for hops, unless a run says otherwise: BFGS relaxes the defect's forms to 0.015 eV/Å or for 150 steps, whichever comes first. Each hop is first relaxed halfway along, in up to 5 of the roomiest ways past the atoms in between. Only hops that may bear on a barrier, and a few more, get a band, by one of those ways. Another way gets one only if its middle lies below that band's top, so a lower way can be missed. A band starts with 5 to 9 images between its ends, and has springs of 1 eV/Å² and the improved tangent. FIRE moves it to 0.3 eV/Å or for 25 steps, and then, with its top image climbing and looser limits for the others, to 0.04 eV/Å or for 80 steps. A band that passes a resting place is split there. A top image that hasn't settled is then moved on its own, by BFGS. A hop is given up if its ends relax to other places, if over 0.12 eV/Å is left on its top image, or if an atom jumps over 2.2 Å between images. In a larger cell BFGS relaxes each form and saddle to 0.01 eV/Å or for 110 steps, with a saddle kept from moving along its band. Any band still running 120 minutes into the search is stopped, and so is any relaxation at 180 minutes. Within one search, any second potential only recalculates the energies, with no atom moved, and its figures aren't given here."]}, "run_times": {"this_calculation": ["The learned potential PET-OMat, relaxations and nudged elastic bands for an interstitial's hops, then single points of the smaller cell in MACE-MPA-0 (89 atoms, at least 29 paths, minima and saddles relaxed again with 265 atoms): 2.1 h on 16 vCPUs (AMD EPYC)."]}}